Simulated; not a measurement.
{"material": "amorphous Zr₀.₇La₀.₃O₁.₈₅ on 4H-SiC", "family": "amorphous insulators on GaN and silicon carbide", "design": {"channel": "4H-SiC", "host": "Zr", "guest": "La", "share": 0.3, "nitrogen": 0}, "what": "one periodic stack of amorphous Zr₀.₇La₀.₃O₁.₈₅ and 4H-SiC(0001), with two interfaces", "formula": "La10Zr23C120H24O73Si120", "method": "Quenched from the melt with the learned potential PET-MAD, and partly relaxed in r²SCAN with the channel's inner planes held. The barriers use this stack's line-up, HSE06 edges for the channel, and dielectric-dependent PBE0 edges for the vibrating glass. The channel is two mirrored halves, whose backs are capped with hydrogen and face each other across a gap.", "check_against_measurements": {"summary": "Barriers for holes were compared with 18 photoemission values from three groups, mostly of simple oxides on GaN. A change of insulator within one group's values was 0.63 eV off, against 1.03 eV for predicting no change, but among the metal oxides alone it was hardly better than predicting no change. Barriers for electrons failed the same check (1.6 eV off, no better than no change), and oxynitrides, the interface's own dipole and the other properties are unchecked.", "properties": {"barrier for holes": {"bar": "missed, with an error in a change of 0.63 eV, where 0.5 was allowed and predicting no change gives 1.03", "least_change_taken_as_resolved": "0.65 eV"}}, "failed": {"barrier for electrons": "an error in a change of 1.63 eV, against a bar of 0.50 and 1.60 for predicting no change"}}, "known_limit": "Against 12 measured cases on GaN and SiC, ten of this method's conduction edges were within about 0.8 eV, as often high as low. MgO's was about 3 eV too low, and that of an oxide of Al and Ti 1.5 eV too high. So a change in the barrier for electrons between insulators was no better than predicting none.", "caveats": ["By our own rule, a cell is partly crystallised if its cations' strongest Bragg peak is over half a perfect crystal's. Glassy ones have 0.15 to 0.4 of it, and some lie between.", "The hybrid's gaps of these glasses can miss those of real films by about 2 eV either way. Silica's is 9.9 eV against a measured 8.9 (Afanas'ev and Stesmans, 2000), and MgO's barriers on GaN are 2.3 eV for holes and 0.1 for electrons, against a measured 1.2 and 2.8 (Supardan and colleagues, 2019)."], "quench_ps": 13.8, "partly_crystallised": false, "strongest_bragg_peak_of_the_cations": 0.294, "barriers_ev": {"electrons": 0.044, "holes": 2.549}, "r2scan_gap_at_one_k_point_ev": 2.419, "largest_force_left_ev_angstrom": 0.393, "structure_from_learned_potential": {"lattice_angstrom": [[9.228, 5.328, 0.0], [-9.228, 5.328, 0.0], [0.0, 0.0, 45.014]], "sites_fractional": [["Si", 0.007, 0.5036, 0.6081], ["Si", 0.1671, 0.8356, 0.6083], ["Si", 0.0011, 0.0024, 0.6084], ["Si", 0.1708, 0.3394, 0.6075], ["Si", 0.3386, 0.6738, 0.6078], ["Si", 0.3332, 0.1685, 0.6093], ["Si", 0.5016, 0.5022, 0.6096], ["Si", 0.6656, 0.8376, 0.6086], ["Si", 0.5007, 0.0049, 0.6106], ["Si", 0.6713, 0.338, 0.6115], ["Si", 0.832, 0.6735, 0.6083], ["Si", 0.8334, 0.1693, 0.6083], ["C", 0.1698, 0.6706, 0.5944], ["C", 0.334, 0.0027, 0.5952], ["C", 0.1675, 0.1701, 0.5949], ["C", 0.3367, 0.5043, 0.5947], ["C", 0.5018, 0.8399, 0.5947], ["C", 0.5028, 0.3353, 0.5963], ["C", 0.6646, 0.6691, 0.5947], ["C", 0.8351, 0.003, 0.5949], ["C", 0.6681, 0.1712, 0.5957], ["C", 0.837, 0.5048, 0.5963], ["C", 0.0009, 0.837, 0.5946], ["C", 0.0016, 0.3351, 0.5944], ["Si", 0.1672, 0.6675, 0.5526], ["Si", 0.3338, 0.0005, 0.5532], ["Si", 0.1667, 0.167, 0.5528], ["Si", 0.3343, 0.5007, 0.5528], ["Si", 0.5002, 0.8348, 0.5529], ["Si", 0.5009, 0.3335, 0.5536], ["Si", 0.6658, 0.6668, 0.5529], ["Si", 0.8335, 0.0004, 0.5528], ["Si", 0.6665, 0.1675, 0.5535], ["Si", 0.8335, 0.5004, 0.5535], ["Si", 0.0001, 0.834, 0.5527], ["Si", 1.0, 0.3334, 0.5526], ["C", 0.1667, 0.5, 0.539], ["C", 0.3333, 0.8333, 0.539], ["C", 0.1667, 1.0, 0.539], ["C", 0.3333, 0.3333, 0.539], ["C", 0.5, 0.6667, 0.539], ["C", 0.5, 0.1667, 0.539], ["C", 0.6667, 0.5, 0.539], ["C", 0.8333, 0.8333, 0.539], ["C", 0.6667, 1.0, 0.539], ["C", 0.8333, 0.3333, 0.539], ["C", 0.0, 0.6667, 0.539], ["C", 0.0, 0.1667, 0.539], ["Si", 0.1667, 0.5, 0.4969], ["Si", 0.3333, 0.8333, 0.4969], ["Si", 0.1667, 1.0, 0.4969], ["Si", 0.3333, 0.3333, 0.4969], ["Si", 0.5, 0.6667, 0.4969], ["Si", 0.5, 0.1667, 0.4969], ["Si", 0.6667, 0.5, 0.4969], ["Si", 0.8333, 0.8333, 0.4969], ["Si", 0.6667, 1.0, 0.4969], ["Si", 0.8333, 0.3333, 0.4969], ["Si", 0.0, 0.6667, 0.4969], ["Si", 0.0, 0.1667, 0.4969], ["C", 0.1667, 0.6667, 0.4829], ["C", 0.3333, 0.0, 0.4829], ["C", 0.1667, 0.1667, 0.4829], ["C", 0.3333, 0.5, 0.4829], ["C", 0.5, 0.8333, 0.4829], ["C", 0.5, 0.3333, 0.4829], ["C", 0.6667, 0.6667, 0.4829], ["C", 0.8333, 0.0, 0.4829], ["C", 0.6667, 0.1667, 0.4829], ["C", 0.8333, 0.5, 0.4829], ["C", 0.0, 0.8333, 0.4829], ["C", 0.0, 0.3333, 0.4829], ["Si", 0.1667, 0.6667, 0.441], ["Si", 0.3333, 0.0, 0.441], ["Si", 0.1667, 0.1667, 0.441], ["Si", 0.3333, 0.5, 0.441], ["Si", 0.5, 0.8333, 0.441], ["Si", 0.5, 0.3333, 0.441], ["Si", 0.6667, 0.6667, 0.441], ["Si", 0.8333, 0.0, 0.441], ["Si", 0.6667, 0.1667, 0.441], ["Si", 0.8333, 0.5, 0.441], ["Si", 0.0, 0.8333, 0.441], ["Si", 0.0, 0.3333, 0.441], ["C", 1.0, 0.5, 0.4271], ["C", 0.1667, 0.8333, 0.4271], ["C", 0.0, 0.0, 0.4271], ["C", 0.1667, 0.3333, 0.4271], ["C", 0.3333, 0.6667, 0.4271], ["C", 0.3333, 0.1667, 0.4271], ["C", 0.5, 0.5, 0.4271], ["C", 0.6667, 0.8333, 0.4271], ["C", 0.5, 1.0, 0.4271], ["C", 0.6667, 0.3333, 0.4271], ["C", 0.8333, 0.6667, 0.4271], ["C", 0.8333, 0.1667, 0.4271], ["Si", 1.0, 0.5, 0.385], ["Si", 0.1667, 0.8333, 0.385], ["Si", 0.0, 0.0, 0.385], ["Si", 0.1667, 0.3333, 0.385], ["Si", 0.3333, 0.6667, 0.385], ["Si", 0.3333, 0.1667, 0.385], ["Si", 0.5, 0.5, 0.385], ["Si", 0.6667, 0.8333, 0.385], ["Si", 0.5, 1.0, 0.385], ["Si", 0.6667, 0.3333, 0.385], ["Si", 0.8333, 0.6667, 0.385], ["Si", 0.8333, 0.1667, 0.385], ["C", 0.1667, 0.6667, 0.371], ["C", 0.3333, 0.0, 0.371], ["C", 0.1667, 0.1667, 0.371], ["C", 0.3333, 0.5, 0.371], ["C", 0.5, 0.8333, 0.371], ["C", 0.5, 0.3333, 0.371], ["C", 0.6667, 0.6667, 0.371], ["C", 0.8333, 0.0, 0.371], ["C", 0.6667, 0.1667, 0.371], ["C", 0.8333, 0.5, 0.371], ["C", 0.0, 0.8333, 0.371], ["C", 0.0, 0.3333, 0.371], ["H", 0.1667, 0.6667, 0.3473], ["H", 0.3333, 0.0, 0.3473], ["H", 0.1667, 0.1667, 0.3473], ["H", 0.3333, 0.5, 0.3473], ["H", 0.5, 0.8333, 0.3473], ["H", 0.5, 0.3333, 0.3473], ["H", 0.6667, 0.6667, 0.3473], ["H", 0.8333, 0.0, 0.3473], ["H", 0.6667, 0.1667, 0.3473], ["H", 0.8333, 0.5, 0.3473], ["H", 0.0, 0.8333, 0.3473], ["H", 0.0, 0.3333, 0.3473], ["Si", 0.0022, 0.5012, 0.9982], ["Si", 0.1637, 0.8369, 0.0007], ["Si", 0.9976, 0.0022, 0.9993], ["Si", 0.1695, 0.3345, 0.9987], ["Si", 0.3338, 0.668, 0.0006], ["Si", 0.3397, 0.1738, 0.997], ["Si", 0.5031, 0.5032, 0.0008], ["Si", 0.6679, 0.8339, 0.0007], ["Si", 0.5001, 0.9998, 0.0022], ["Si", 0.67, 0.3356, 0.9998], ["Si", 0.8338, 0.6685, 0.9995], ["Si", 0.8297, 0.1651, 0.0005], ["C", 0.1662, 0.6685, 0.0135], ["C", 0.3335, 0.0039, 0.0133], ["C", 0.17, 0.1683, 0.0122], ["C", 0.3339, 0.5014, 0.0138], ["C", 0.4998, 0.8329, 0.0145], ["C", 0.5032, 0.3355, 0.0136], ["C", 0.6686, 0.6683, 0.0143], ["C", 0.833, 0.0016, 0.0149], ["C", 0.6657, 0.168, 0.0145], ["C", 0.8364, 0.5015, 0.0132], ["C", 0.9984, 0.8357, 0.0138], ["C", 0.0008, 0.3339, 0.0125], ["Si", 0.1661, 0.6666, 0.0557], ["Si", 0.3331, 0.0013, 0.0557], ["Si", 0.1676, 0.1671, 0.055], ["Si", 0.3332, 0.5001, 0.0559], ["Si", 0.4999, 0.833, 0.0563], ["Si", 0.5004, 0.3333, 0.0557], ["Si", 0.6673, 0.667, 0.056], ["Si", 0.8335, 0.0003, 0.0562], ["Si", 0.6666, 0.1671, 0.0563], ["Si", 0.834, 0.5002, 0.0555], ["Si", 0.9994, 0.8337, 0.0558], ["Si", 0.0003, 0.3335, 0.0553], ["C", 0.1667, 0.5, 0.0698], ["C", 0.3333, 0.8333, 0.0698], ["C", 0.1667, 1.0, 0.0698], ["C", 0.3333, 0.3333, 0.0698], ["C", 0.5, 0.6667, 0.0698], ["C", 0.5, 0.1667, 0.0698], ["C", 0.6667, 0.5, 0.0698], ["C", 0.8333, 0.8333, 0.0698], ["C", 0.6667, 1.0, 0.0698], ["C", 0.8333, 0.3333, 0.0698], ["C", 0.0, 0.6667, 0.0698], ["C", 0.0, 0.1667, 0.0698], ["Si", 0.1667, 0.5, 0.1119], ["Si", 0.3333, 0.8333, 0.1119], ["Si", 0.1667, 1.0, 0.1119], ["Si", 0.3333, 0.3333, 0.1119], ["Si", 0.5, 0.6667, 0.1119], ["Si", 0.5, 0.1667, 0.1119], ["Si", 0.6667, 0.5, 0.1119], ["Si", 0.8333, 0.8333, 0.1119], ["Si", 0.6667, 1.0, 0.1119], ["Si", 0.8333, 0.3333, 0.1119], ["Si", 0.0, 0.6667, 0.1119], ["Si", 0.0, 0.1667, 0.1119], ["C", 0.1667, 0.6667, 0.1259], ["C", 0.3333, 0.0, 0.1259], ["C", 0.1667, 0.1667, 0.1259], ["C", 0.3333, 0.5, 0.1259], ["C", 0.5, 0.8333, 0.1259], ["C", 0.5, 0.3333, 0.1259], ["C", 0.6667, 0.6667, 0.1259], ["C", 0.8333, 0.0, 0.1259], ["C", 0.6667, 0.1667, 0.1259], ["C", 0.8333, 0.5, 0.1259], ["C", 0.0, 0.8333, 0.1259], ["C", 0.0, 0.3333, 0.1259], ["Si", 0.1667, 0.6667, 0.1678], ["Si", 0.3333, 0.0, 0.1678], ["Si", 0.1667, 0.1667, 0.1678], ["Si", 0.3333, 0.5, 0.1678], ["Si", 0.5, 0.8333, 0.1678], ["Si", 0.5, 0.3333, 0.1678], ["Si", 0.6667, 0.6667, 0.1678], ["Si", 0.8333, 0.0, 0.1678], ["Si", 0.6667, 0.1667, 0.1678], ["Si", 0.8333, 0.5, 0.1678], ["Si", 0.0, 0.8333, 0.1678], ["Si", 0.0, 0.3333, 0.1678], ["C", 1.0, 0.5, 0.1817], ["C", 0.1667, 0.8333, 0.1817], ["C", 0.0, 0.0, 0.1817], ["C", 0.1667, 0.3333, 0.1817], ["C", 0.3333, 0.6667, 0.1817], ["C", 0.3333, 0.1667, 0.1817], ["C", 0.5, 0.5, 0.1817], ["C", 0.6667, 0.8333, 0.1817], ["C", 0.5, 1.0, 0.1817], ["C", 0.6667, 0.3333, 0.1817], ["C", 0.8333, 0.6667, 0.1817], ["C", 0.8333, 0.1667, 0.1817], ["Si", 1.0, 0.5, 0.2237], ["Si", 0.1667, 0.8333, 0.2237], ["Si", 0.0, 0.0, 0.2237], ["Si", 0.1667, 0.3333, 0.2237], ["Si", 0.3333, 0.6667, 0.2237], ["Si", 0.3333, 0.1667, 0.2237], ["Si", 0.5, 0.5, 0.2237], ["Si", 0.6667, 0.8333, 0.2237], ["Si", 0.5, 1.0, 0.2237], ["Si", 0.6667, 0.3333, 0.2237], ["Si", 0.8333, 0.6667, 0.2237], ["Si", 0.8333, 0.1667, 0.2237], ["C", 0.1667, 0.6667, 0.2377], ["C", 0.3333, 0.0, 0.2377], ["C", 0.1667, 0.1667, 0.2377], ["C", 0.3333, 0.5, 0.2377], ["C", 0.5, 0.8333, 0.2377], ["C", 0.5, 0.3333, 0.2377], ["C", 0.6667, 0.6667, 0.2377], ["C", 0.8333, 0.0, 0.2377], ["C", 0.6667, 0.1667, 0.2377], ["C", 0.8333, 0.5, 0.2377], ["C", 0.0, 0.8333, 0.2377], ["C", 0.0, 0.3333, 0.2377], ["H", 0.1667, 0.6667, 0.2615], ["H", 0.3333, 0.0, 0.2615], ["H", 0.1667, 0.1667, 0.2615], ["H", 0.3333, 0.5, 0.2615], ["H", 0.5, 0.8333, 0.2615], ["H", 0.5, 0.3333, 0.2615], ["H", 0.6667, 0.6667, 0.2615], ["H", 0.8333, 0.0, 0.2615], ["H", 0.6667, 0.1667, 0.2615], ["H", 0.8333, 0.5, 0.2615], ["H", 0.0, 0.8333, 0.2615], ["H", 0.0, 0.3333, 0.2615], ["O", 0.0064, 0.0089, 0.6461], ["O", 0.204, 0.6832, 0.9094], ["O", 0.5775, 0.2952, 0.9092], ["Zr", 0.4802, 0.6728, 0.818], ["O", 0.2599, 0.9549, 0.7136], ["O", 0.9776, 0.3153, 0.8345], ["La", 0.5905, 0.0769, 0.7904], ["O", 0.9596, 0.0341, 0.9038], ["O", 0.6873, 0.2068, 0.8389], ["Zr", 0.3119, 0.834, 0.9404], ["Zr", 0.0818, 0.3018, 0.7978], ["Zr", 0.1881, 0.9926, 0.6734], ["O", 0.4244, 0.7072, 0.861], ["O", 0.3276, 0.6738, 0.9634], ["Zr", 0.0714, 0.8395, 0.7385], ["O", 0.4686, 0.2214, 0.6957], ["O", 0.9935, 0.8263, 0.6952], ["O", 0.8058, 0.1511, 0.9642], ["O", 0.1631, 0.0651, 0.7546], ["Zr", 0.3523, 0.504, 0.7478], ["O", 0.3384, 0.672, 0.6441], ["O", 0.6666, 0.845, 0.6444], ["O", 0.0598, 0.3767, 0.899], ["O", 0.9674, 0.6288, 0.7484], ["O", 0.7471, 0.7735, 0.8562], ["O", 0.3761, 0.8086, 0.8108], ["Zr", 0.8943, 0.7222, 0.8423], ["O", 0.7553, 0.149, 0.9096], ["Zr", 0.4372, 0.3734, 0.9302], ["O", 0.362, 0.5121, 0.9104], ["O", 0.0046, 0.4441, 0.7829], ["O", 0.1344, 0.3311, 0.7514], ["O", 0.1707, 0.3479, 0.6449], ["O", 0.498, 0.4952, 0.6462], ["O", 0.0464, 0.6414, 0.8266], ["O", 0.2464, 0.6203, 0.751], ["Zr", 0.1699, 0.4863, 0.9331], ["O", 0.6648, 0.8718, 0.9052], ["La", 0.2295, 0.4068, 0.8642], ["La", 0.2857, 0.8261, 0.8639], ["O", 0.5039, 0.501, 0.9648], ["O", 0.8889, 0.8739, 0.7464], ["O", 0.0288, 0.5041, 0.6445], ["O", 0.5043, 0.0159, 0.6465], ["O", 0.1651, 0.8441, 0.9639], ["O", 0.6798, 0.3325, 0.9627], ["O", 0.4183, 0.1451, 0.7847], ["Zr", 0.1834, 0.6746, 0.7905], ["O", 0.4366, 0.3639, 0.7389], ["O", 0.6861, 0.3468, 0.6482], ["Zr", 0.5768, 0.6811, 0.8872], ["O", 0.1808, 0.3473, 0.9621], ["O", 0.8345, 0.6615, 0.9633], ["O", 0.4162, 0.984, 0.908], ["Zr", 0.6026, 0.1499, 0.9327], ["O", 0.2638, 0.5224, 0.8077], ["La", 0.83, 0.5288, 0.928], ["Zr", 0.0162, 0.4619, 0.7345], ["O", 0.5516, 0.0974, 0.7398], ["O", 0.7891, 0.6727, 0.799], ["O", 0.7847, 0.5042, 0.8526], ["Zr", 0.8168, 0.996, 0.9389], ["O", 0.1453, 0.1437, 0.6979], ["O", 0.6703, 0.8377, 0.9647], ["O", 0.4949, 0.991, 0.9651], ["Zr", 0.2211, 0.0598, 0.8041], ["O", 0.054, 0.8336, 0.8737], ["O", 0.114, 0.6136, 0.7003], ["O", 0.9203, 0.1068, 0.7784], ["O", 0.6587, 0.8841, 0.8066], ["O", 0.8589, 0.0539, 0.7034], ["Zr", 0.3912, 0.1428, 0.7382], ["O", 0.9795, 0.0028, 0.9636], ["O", 0.8192, 0.3804, 0.7174], ["O", 0.8249, 0.6867, 0.6442], ["La", 0.6432, 0.1516, 0.6842], ["O", 0.3665, 0.5213, 0.7018], ["Zr", 0.859, 0.4097, 0.8223], ["La", 0.5312, 0.3103, 0.8587], ["O", 0.3152, 0.16, 0.6455], ["O", 0.5231, 0.6199, 0.7736], ["La", 0.7008, 0.5077, 0.7576], ["O", 0.8409, 0.1714, 0.6452], ["Zr", 0.4764, 0.4098, 0.6865], ["Zr", 0.2061, 0.535, 0.6734], ["O", 0.0701, 0.147, 0.8528], ["O", 0.0115, 0.5026, 0.961], ["La", 0.7602, 0.8029, 0.6826], ["O", 0.1852, 0.8605, 0.7787], ["O", 0.4857, 0.5128, 0.8455], ["O", 0.3628, 0.1957, 0.9604], ["O", 0.0493, 0.3455, 0.6986], ["La", 0.8893, 0.5616, 0.6764], ["Zr", 0.8275, 0.8752, 0.7895], ["Zr", 0.0052, 0.1817, 0.6699], ["O", 0.7201, 0.3515, 0.7885], ["La", 0.8246, 0.0897, 0.8669], ["O", 0.3004, 0.0562, 0.8453], ["Zr", 0.0172, 0.115, 0.7358], ["Zr", 0.1278, 0.054, 0.8816], ["O", 0.6269, 0.5453, 0.9078], ["O", 0.3085, 0.2481, 0.8917], ["O", 0.1591, 0.8373, 0.6447], ["O", 0.9989, 0.9226, 0.8152], ["O", 0.6679, 0.5553, 0.7019], ["O", 0.2368, 0.2541, 0.8046]]}, "structure_after_r2scan": {"lattice_angstrom": [[9.228, 5.328, 0.0], [-9.228, 5.328, 0.0], [0.0, 0.0, 45.014]], "sites_fractional": [["Si", 0.006, 0.5015, 0.6084], ["Si", 0.1657, 0.8339, 0.6084], ["Si", 0.0003, 0.9993, 0.6083], ["Si", 0.1672, 0.3349, 0.6084], ["Si", 0.3352, 0.6685, 0.609], ["Si", 0.3317, 0.1682, 0.6092], ["Si", 0.4999, 0.4994, 0.6101], ["Si", 0.6652, 0.8349, 0.6095], ["Si", 0.4974, 0.9997, 0.6099], ["Si", 0.6669, 0.331, 0.6111], ["Si", 0.8315, 0.669, 0.6089], ["Si", 0.8316, 0.1655, 0.6088], ["C", 0.169, 0.6688, 0.5948], ["C", 0.3324, 0.0015, 0.5952], ["C", 0.1659, 0.1678, 0.5948], ["C", 0.3343, 0.5005, 0.5954], ["C", 0.4995, 0.8347, 0.5953], ["C", 0.5015, 0.3335, 0.5962], ["C", 0.6644, 0.6668, 0.5954], ["C", 0.8336, 0.0, 0.5952], ["C", 0.6659, 0.1663, 0.5957], ["C", 0.8346, 0.5004, 0.5967], ["C", 0.9989, 0.8331, 0.5947], ["C", 0.9996, 0.3325, 0.5948], ["Si", 0.1673, 0.6673, 0.5529], ["Si", 0.3334, 0.0004, 0.5532], ["Si", 0.1664, 0.1669, 0.5529], ["Si", 0.3337, 0.5001, 0.5531], ["Si", 0.4997, 0.8335, 0.5532], ["Si", 0.5005, 0.3332, 0.5536], ["Si", 0.6659, 0.6665, 0.5533], ["Si", 0.8333, 0.9998, 0.5531], ["Si", 0.6663, 0.1665, 0.5534], ["Si", 0.8333, 0.4997, 0.5536], ["Si", 0.9996, 0.8333, 0.5528], ["Si", 0.9997, 0.3329, 0.5529], ["C", 0.1667, 0.5, 0.539], ["C", 0.3333, 0.8333, 0.539], ["C", 0.1667, 1.0, 0.539], ["C", 0.3333, 0.3333, 0.539], ["C", 0.5, 0.6667, 0.539], ["C", 0.5, 0.1667, 0.539], ["C", 0.6667, 0.5, 0.539], ["C", 0.8333, 0.8333, 0.539], ["C", 0.6667, 1.0, 0.539], ["C", 0.8333, 0.3333, 0.539], ["C", 0.0, 0.6667, 0.539], ["C", 0.0, 0.1667, 0.539], ["Si", 0.1667, 0.5, 0.4969], ["Si", 0.3333, 0.8333, 0.4969], ["Si", 0.1667, 1.0, 0.4969], ["Si", 0.3333, 0.3333, 0.4969], ["Si", 0.5, 0.6667, 0.4969], ["Si", 0.5, 0.1667, 0.4969], ["Si", 0.6667, 0.5, 0.4969], ["Si", 0.8333, 0.8333, 0.4969], ["Si", 0.6667, 1.0, 0.4969], ["Si", 0.8333, 0.3333, 0.4969], ["Si", 0.0, 0.6667, 0.4969], ["Si", 0.0, 0.1667, 0.4969], ["C", 0.1667, 0.6667, 0.4829], ["C", 0.3333, 0.0, 0.4829], ["C", 0.1667, 0.1667, 0.4829], ["C", 0.3333, 0.5, 0.4829], ["C", 0.5, 0.8333, 0.4829], ["C", 0.5, 0.3333, 0.4829], ["C", 0.6667, 0.6667, 0.4829], ["C", 0.8333, 0.0, 0.4829], ["C", 0.6667, 0.1667, 0.4829], ["C", 0.8333, 0.5, 0.4829], ["C", 0.0, 0.8333, 0.4829], ["C", 0.0, 0.3333, 0.4829], ["Si", 0.1667, 0.6667, 0.441], ["Si", 0.3333, 0.0, 0.441], ["Si", 0.1667, 0.1667, 0.441], ["Si", 0.3333, 0.5, 0.441], ["Si", 0.5, 0.8333, 0.441], ["Si", 0.5, 0.3333, 0.441], ["Si", 0.6667, 0.6667, 0.441], ["Si", 0.8333, 0.0, 0.441], ["Si", 0.6667, 0.1667, 0.441], ["Si", 0.8333, 0.5, 0.441], ["Si", 0.0, 0.8333, 0.441], ["Si", 0.0, 0.3333, 0.441], ["C", 1.0, 0.5, 0.4271], ["C", 0.1667, 0.8333, 0.4271], ["C", 0.0, 0.0, 0.4271], ["C", 0.1667, 0.3333, 0.4271], ["C", 0.3333, 0.6667, 0.4271], ["C", 0.3333, 0.1667, 0.4271], ["C", 0.5, 0.5, 0.4271], ["C", 0.6667, 0.8333, 0.4271], ["C", 0.5, 1.0, 0.4271], ["C", 0.6667, 0.3333, 0.4271], ["C", 0.8333, 0.6667, 0.4271], ["C", 0.8333, 0.1667, 0.4271], ["Si", 1.0, 0.5, 0.385], ["Si", 0.1667, 0.8333, 0.385], ["Si", 0.0, 0.0, 0.385], ["Si", 0.1667, 0.3333, 0.385], ["Si", 0.3333, 0.6667, 0.385], ["Si", 0.3333, 0.1667, 0.385], ["Si", 0.5, 0.5, 0.385], ["Si", 0.6667, 0.8333, 0.385], ["Si", 0.5, 1.0, 0.385], ["Si", 0.6667, 0.3333, 0.385], ["Si", 0.8333, 0.6667, 0.385], ["Si", 0.8333, 0.1667, 0.385], ["C", 0.1667, 0.6667, 0.371], ["C", 0.3333, 0.0, 0.371], ["C", 0.1667, 0.1667, 0.371], ["C", 0.3333, 0.5, 0.371], ["C", 0.5, 0.8333, 0.371], ["C", 0.5, 0.3333, 0.371], ["C", 0.6667, 0.6667, 0.371], ["C", 0.8333, 0.0, 0.371], ["C", 0.6667, 0.1667, 0.371], ["C", 0.8333, 0.5, 0.371], ["C", 0.0, 0.8333, 0.371], ["C", 0.0, 0.3333, 0.371], ["H", 0.1667, 0.6667, 0.3473], ["H", 0.3333, 0.0, 0.3473], ["H", 0.1667, 0.1667, 0.3473], ["H", 0.3333, 0.5, 0.3473], ["H", 0.5, 0.8333, 0.3473], ["H", 0.5, 0.3333, 0.3473], ["H", 0.6667, 0.6667, 0.3473], ["H", 0.8333, 0.0, 0.3473], ["H", 0.6667, 0.1667, 0.3473], ["H", 0.8333, 0.5, 0.3473], ["H", 0.0, 0.8333, 0.3473], ["H", 0.0, 0.3333, 0.3473], ["Si", 0.0002, 0.4988, 0.999], ["Si", 0.1624, 0.834, 0.0007], ["Si", 0.9967, 0.0001, 0.9984], ["Si", 0.1671, 0.3308, 0.9993], ["Si", 0.3326, 0.6652, 0.001], ["Si", 0.3356, 0.1682, 0.9983], ["Si", 0.4999, 0.4981, 0.9999], ["Si", 0.6675, 0.8335, 0.9998], ["Si", 0.4978, 0.9972, 0.0023], ["Si", 0.6676, 0.3315, 0.9994], ["Si", 0.8322, 0.6661, 0.9992], ["Si", 0.8281, 0.1615, 0.9991], ["C", 0.1652, 0.6664, 0.0137], ["C", 0.3317, 0.0002, 0.0138], ["C", 0.1669, 0.1648, 0.0126], ["C", 0.3326, 0.4986, 0.0137], ["C", 0.4994, 0.8312, 0.0142], ["C", 0.5016, 0.3324, 0.0136], ["C", 0.6658, 0.6657, 0.0133], ["C", 0.8327, 0.9999, 0.0142], ["C", 0.665, 0.1651, 0.014], ["C", 0.8338, 0.499, 0.013], ["C", 0.997, 0.8338, 0.0134], ["C", 0.9982, 0.3304, 0.0124], ["Si", 0.166, 0.6663, 0.0558], ["Si", 0.3328, 0.0005, 0.0559], ["Si", 0.1666, 0.1661, 0.0552], ["Si", 0.3332, 0.4996, 0.0558], ["Si", 0.5, 0.8326, 0.0561], ["Si", 0.5003, 0.3329, 0.0556], ["Si", 0.6666, 0.6665, 0.0555], ["Si", 0.8335, 0.0002, 0.0557], ["Si", 0.6666, 0.1666, 0.056], ["Si", 0.8333, 0.4997, 0.0554], ["Si", 0.9991, 0.8336, 0.0556], ["Si", 0.9994, 0.3324, 0.0552], ["C", 0.1667, 0.5, 0.0698], ["C", 0.3333, 0.8333, 0.0698], ["C", 0.1667, 1.0, 0.0698], ["C", 0.3333, 0.3333, 0.0698], ["C", 0.5, 0.6667, 0.0698], ["C", 0.5, 0.1667, 0.0698], ["C", 0.6667, 0.5, 0.0698], ["C", 0.8333, 0.8333, 0.0698], ["C", 0.6667, 1.0, 0.0698], ["C", 0.8333, 0.3333, 0.0698], ["C", 0.0, 0.6667, 0.0698], ["C", 0.0, 0.1667, 0.0698], ["Si", 0.1667, 0.5, 0.1119], ["Si", 0.3333, 0.8333, 0.1119], ["Si", 0.1667, 1.0, 0.1119], ["Si", 0.3333, 0.3333, 0.1119], ["Si", 0.5, 0.6667, 0.1119], ["Si", 0.5, 0.1667, 0.1119], ["Si", 0.6667, 0.5, 0.1119], ["Si", 0.8333, 0.8333, 0.1119], ["Si", 0.6667, 1.0, 0.1119], ["Si", 0.8333, 0.3333, 0.1119], ["Si", 0.0, 0.6667, 0.1119], ["Si", 0.0, 0.1667, 0.1119], ["C", 0.1667, 0.6667, 0.1259], ["C", 0.3333, 0.0, 0.1259], ["C", 0.1667, 0.1667, 0.1259], ["C", 0.3333, 0.5, 0.1259], ["C", 0.5, 0.8333, 0.1259], ["C", 0.5, 0.3333, 0.1259], ["C", 0.6667, 0.6667, 0.1259], ["C", 0.8333, 0.0, 0.1259], ["C", 0.6667, 0.1667, 0.1259], ["C", 0.8333, 0.5, 0.1259], ["C", 0.0, 0.8333, 0.1259], ["C", 0.0, 0.3333, 0.1259], ["Si", 0.1667, 0.6667, 0.1678], ["Si", 0.3333, 0.0, 0.1678], ["Si", 0.1667, 0.1667, 0.1678], ["Si", 0.3333, 0.5, 0.1678], ["Si", 0.5, 0.8333, 0.1678], ["Si", 0.5, 0.3333, 0.1678], ["Si", 0.6667, 0.6667, 0.1678], ["Si", 0.8333, 0.0, 0.1678], ["Si", 0.6667, 0.1667, 0.1678], ["Si", 0.8333, 0.5, 0.1678], ["Si", 0.0, 0.8333, 0.1678], ["Si", 0.0, 0.3333, 0.1678], ["C", 1.0, 0.5, 0.1817], ["C", 0.1667, 0.8333, 0.1817], ["C", 0.0, 0.0, 0.1817], ["C", 0.1667, 0.3333, 0.1817], ["C", 0.3333, 0.6667, 0.1817], ["C", 0.3333, 0.1667, 0.1817], ["C", 0.5, 0.5, 0.1817], ["C", 0.6667, 0.8333, 0.1817], ["C", 0.5, 1.0, 0.1817], ["C", 0.6667, 0.3333, 0.1817], ["C", 0.8333, 0.6667, 0.1817], ["C", 0.8333, 0.1667, 0.1817], ["Si", 1.0, 0.5, 0.2237], ["Si", 0.1667, 0.8333, 0.2237], ["Si", 0.0, 0.0, 0.2237], ["Si", 0.1667, 0.3333, 0.2237], ["Si", 0.3333, 0.6667, 0.2237], ["Si", 0.3333, 0.1667, 0.2237], ["Si", 0.5, 0.5, 0.2237], ["Si", 0.6667, 0.8333, 0.2237], ["Si", 0.5, 1.0, 0.2237], ["Si", 0.6667, 0.3333, 0.2237], ["Si", 0.8333, 0.6667, 0.2237], ["Si", 0.8333, 0.1667, 0.2237], ["C", 0.1667, 0.6667, 0.2377], ["C", 0.3333, 0.0, 0.2377], ["C", 0.1667, 0.1667, 0.2377], ["C", 0.3333, 0.5, 0.2377], ["C", 0.5, 0.8333, 0.2377], ["C", 0.5, 0.3333, 0.2377], ["C", 0.6667, 0.6667, 0.2377], ["C", 0.8333, 0.0, 0.2377], ["C", 0.6667, 0.1667, 0.2377], ["C", 0.8333, 0.5, 0.2377], ["C", 0.0, 0.8333, 0.2377], ["C", 0.0, 0.3333, 0.2377], ["H", 0.1667, 0.6667, 0.2615], ["H", 0.3333, 0.0, 0.2615], ["H", 0.1667, 0.1667, 0.2615], ["H", 0.3333, 0.5, 0.2615], ["H", 0.5, 0.8333, 0.2615], ["H", 0.5, 0.3333, 0.2615], ["H", 0.6667, 0.6667, 0.2615], ["H", 0.8333, 0.0, 0.2615], ["H", 0.6667, 0.1667, 0.2615], ["H", 0.8333, 0.5, 0.2615], ["H", 0.0, 0.8333, 0.2615], ["H", 0.0, 0.3333, 0.2615], ["O", 0.0098, 0.0045, 0.6457], ["O", 0.2017, 0.6729, 0.9103], ["O", 0.5499, 0.2574, 0.9093], ["Zr", 0.4369, 0.6218, 0.819], ["O", 0.2663, 0.9166, 0.709], ["O", 0.9226, 0.2306, 0.836], ["La", 0.5255, 0.0068, 0.7921], ["O", 0.9538, 0.0373, 0.8912], ["O", 0.6305, 0.1334, 0.839], ["Zr", 0.3095, 0.8274, 0.9405], ["Zr", 0.0476, 0.2478, 0.7984], ["Zr", 0.1956, 0.9926, 0.6737], ["O", 0.45, 0.7239, 0.8616], ["O", 0.3258, 0.6682, 0.9637], ["Zr", 0.0911, 0.7706, 0.7331], ["O", 0.4348, 0.1738, 0.6935], ["O", 0.9874, 0.8247, 0.7008], ["O", 0.8042, 0.1443, 0.9624], ["O", 0.1382, 0.9925, 0.7521], ["Zr", 0.3073, 0.4111, 0.7512], ["O", 0.3285, 0.6587, 0.6456], ["O", 0.6663, 0.8402, 0.6455], ["O", 0.0366, 0.3785, 0.9026], ["O", 0.9585, 0.5772, 0.755], ["O", 0.728, 0.727, 0.8552], ["O", 0.3347, 0.7492, 0.8125], ["Zr", 0.8707, 0.6647, 0.8422], ["O", 0.7348, 0.1009, 0.9074], ["Zr", 0.4172, 0.3437, 0.9312], ["O", 0.34, 0.4778, 0.9101], ["O", 0.9559, 0.3687, 0.7848], ["O", 0.059, 0.2535, 0.7474], ["O", 0.1621, 0.3369, 0.6459], ["O", 0.4958, 0.4918, 0.6468], ["O", 0.0033, 0.5755, 0.8266], ["O", 0.2041, 0.5362, 0.7549], ["Zr", 0.1644, 0.4811, 0.9351], ["O", 0.6753, 0.8294, 0.9055], ["La", 0.1735, 0.3516, 0.8682], ["La", 0.276, 0.7996, 0.8645], ["O", 0.4942, 0.4848, 0.9638], ["O", 0.8171, 0.8097, 0.7472], ["O", 0.0274, 0.5039, 0.6449], ["O", 0.4938, 0.0022, 0.646], ["O", 0.1638, 0.8397, 0.9641], ["O", 0.6759, 0.3237, 0.9623], ["O", 0.3823, 0.1056, 0.7843], ["Zr", 0.1389, 0.6115, 0.7913], ["O", 0.4298, 0.3209, 0.7368], ["O", 0.6734, 0.3283, 0.648], ["Zr", 0.5568, 0.6378, 0.8868], ["O", 0.1756, 0.3379, 0.9627], ["O", 0.8338, 0.6608, 0.963], ["O", 0.4186, 0.9627, 0.907], ["Zr", 0.6054, 0.135, 0.9325], ["O", 0.2107, 0.4659, 0.8164], ["La", 0.8276, 0.5227, 0.9285], ["Zr", 0.9862, 0.4057, 0.7358], ["O", 0.5308, 0.0595, 0.7405], ["O", 0.7581, 0.6138, 0.8004], ["O", 0.751, 0.4447, 0.854], ["Zr", 0.8208, 0.9877, 0.9356], ["O", 0.1347, 0.1249, 0.6991], ["O", 0.6741, 0.8451, 0.9638], ["O", 0.4891, 0.9874, 0.9652], ["Zr", 0.1842, 0.0396, 0.801], ["O", 0.0332, 0.7927, 0.8737], ["O", 0.0977, 0.6016, 0.7049], ["O", 0.9261, 0.0379, 0.7826], ["O", 0.6261, 0.834, 0.8068], ["O", 0.8428, 0.0235, 0.7023], ["Zr", 0.3698, 0.0988, 0.7375], ["O", 0.9809, 0.0032, 0.9621], ["O", 0.7889, 0.3496, 0.7186], ["O", 0.8275, 0.6745, 0.6454], ["La", 0.6264, 0.118, 0.6842], ["O", 0.33, 0.4642, 0.7024], ["Zr", 0.8159, 0.3397, 0.8238], ["La", 0.4969, 0.2665, 0.8593], ["O", 0.3178, 0.1695, 0.6457], ["O", 0.4672, 0.551, 0.7771], ["La", 0.6853, 0.4615, 0.7571], ["O", 0.8354, 0.1626, 0.6457], ["Zr", 0.4506, 0.3726, 0.6842], ["Zr", 0.1961, 0.5206, 0.6749], ["O", 0.1093, 0.1354, 0.8351], ["O", 0.0084, 0.4998, 0.962], ["La", 0.74, 0.7662, 0.683], ["O", 0.1969, 0.8103, 0.7727], ["O", 0.4438, 0.4746, 0.8492], ["O", 0.3509, 0.1809, 0.9618], ["O", 0.019, 0.3364, 0.6943], ["La", 0.863, 0.5193, 0.676], ["Zr", 0.7933, 0.8142, 0.7912], ["Zr", 0.9953, 0.1623, 0.6714], ["O", 0.6791, 0.2977, 0.7908], ["La", 0.7363, 0.9918, 0.863], ["O", 0.2764, 0.0155, 0.8414], ["Zr", 0.9783, 0.0273, 0.736], ["Zr", 0.1069, 0.0147, 0.8712], ["O", 0.6091, 0.5079, 0.9085], ["O", 0.2734, 0.1967, 0.8901], ["O", 0.1608, 0.8394, 0.6448], ["O", 0.9834, 0.8586, 0.8154], ["O", 0.6461, 0.5157, 0.7001], ["O", 0.2338, 0.2483, 0.7852]]}, "definitions": "The barrier for holes is the channel's valence edge less the insulator's, and that for electrons is the insulator's conduction edge less the channel's. By our own rule, the glass's valence edge passes over one filled level for every 20 anions, which in oxides usually puts it 0.2 to 0.7 eV under the highest, and with nitrogen can put it further. Its conduction edge passes over up to as many empty levels that are spread over fewer than ten atoms.", "run_times": ["r²SCAN and HSE06 on the channel's crystal (8 atoms): 8 s on 16 vCPUs (Intel Xeon).", "melt, quench and vibrations of the glass with PET-MAD, 6 runs (97 atoms): 1,274 to 2,112 s each on 4 vCPUs (AMD EPYC, Intel Xeon).", "r²SCAN relaxation of the glass in the DFT code, 6 runs (97 atoms): 145 to 419 s each on 16 vCPUs (AMD EPYC).", "levels of the glass in the DFT code, once with HSE06 and twice with dielectric-dependent PBE0, 6 runs (97 atoms): 240 to 477 s each on 16 vCPUs (AMD EPYC, Intel Xeon).", "melt and quench of the insulator on the channel with PET-MAD, 10 runs (274 atoms): 1,024 to 1,807 s each on 16 vCPUs (AMD EPYC).", "r²SCAN relaxation of the stack in the DFT code, 10 runs (370 atoms): 224 to 749 s each on 16 vCPUs (AMD EPYC, Intel Xeon)."]}